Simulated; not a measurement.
{"formula": "Li5ReO6", "space_group": "C2/m", "property": "lattice thermal conductivity", "of": {"temperature_K": 300}, "method": {"name": "the phonons' Boltzmann equation with three-phonon, four-phonon and isotope scattering, and wave-like tunnelling between branches, on forces from r²SCAN", "program": "The DFT code, phono3py 4.13 and FourPhonon 1.3, with our own scripts for the force constants", "known_error": "In our test of r²SCAN near 300 K on 7 crystals with such strongly damped phonons, it was typically a factor of 1.4 from the measured value, and mostly too low."}, "notes": ["The conductivity is a mean over directions, for the perfect lattice as it is at 0 K, whether or not that survives to this temperature.", "The force constants were fitted to the forces in 118 randomly displaced supercells, with Born charges found by perturbation theory with r²SCAN.", "The strongest bonds set the cubic forces' share, which says little of a loosely held atom.", "The carriers' medians are weighted by the heat that each mode carries, and that of the free path needn't be the product of the other two. These medians follow whichever modes still carry the heat, so more scattering can raise them.", "Branches are counted from the lowest at each wavevector.", "The phonons' mesh has 810 wavevectors, and a listed mode's share of the heat is that of all its equivalent wavevectors together. The modes nearest Γ also stand for the longer waves that the mesh misses, so their shares, and those of the lowest frequencies, depend on the mesh.", "Tunnelling between branches is in the conductivity, and is left out of the shares of the heat and of the medians.", "An element's sites are numbered in the order in which the structure lists them.", "Wavevectors q are in the reciprocal axes of the conventional cell.", "The values leave out spin–orbit coupling.", "The remaining notes are on the crystal's structure and ground state.", "The gap in r²SCAN is typically 20 to 30% too narrow, by our tests."], "caution": "Some of these results are doubtful; see the notes after them.", "values": {"conductivity_W_per_m_K": 3.6, "conductivity_by_axis_W_per_m_K": {"a": 3.8, "b": 3.6, "c": 3.2}, "principal_conductivities_W_per_m_K": [3.1, 3.6, 4.0], "isotopically_pure_conductivity_W_per_m_K": 3.6, "conductivity_in_100_nm_grains_W_per_m_K": 2.9, "conductivity_by_axis_within_one_100_nm_grain_W_per_m_K": {"a": 3.1, "b": 2.9, "c": 2.6}, "frequency_below_which_heat_is_carried_in_100_nm_grains_cm-1": {"50%": 89, "90%": 352}, "percent_of_heat_by_the_lowest_three_branches_in_100_nm_grains": 78, "lattice_thermal_diffusivity_mm2_per_s": 1.0, "isochoric_heat_capacity_MJ_per_m3_K": 3.57, "heat_carriers": {"median_free_path_nm": 17, "median_speed_km_per_s": 3.4, "median_lifetime_ps": 4.7, "percent_of_heat_capacity_that_carries_half_the_heat": 0.66}, "frequency_below_which_heat_is_carried_cm-1": {"50%": 76, "90%": 314}, "percent_of_heat_by_frequency_cm-1": {"0 to 50": 25, "50 to 100": 44, "100 to 150": 14, "150 to 200": 0, "200 to 250": 2, "250 to 300": 3, "300 to 350": 3, "350 to 400": 1, "400 to 450": 1, "450 to 500": 2, "over 500": 4}, "percent_of_heat_by_branch": {"1": 15, "2": 44, "3": 24, "4": 0, "5": 1, "6": 1, "7 to 36": 14}, "modes_that_carry_the_most_heat": [{"branch": 2, "at": "q = (0, 1/5, 0)", "equivalent_wavevectors": 2, "frequency_cm-1": 30, "speed_km_per_s": 3.8, "lifetime_ps": 46, "percent_of_heat": 4.2}, {"branch": 2, "at": "q = (0, 1/5, 1/9)", "equivalent_wavevectors": 4, "frequency_cm-1": 45, "speed_km_per_s": 4.0, "lifetime_ps": 25, "percent_of_heat": 4.0}, {"branch": 2, "at": "q = (1/9, 1/5, 0)", "equivalent_wavevectors": 4, "frequency_cm-1": 43, "speed_km_per_s": 3.9, "lifetime_ps": 23, "percent_of_heat": 3.5}, {"branch": 3, "at": "q = (0, 1/5, 0)", "equivalent_wavevectors": 2, "frequency_cm-1": 48, "speed_km_per_s": 6.0, "lifetime_ps": 11, "percent_of_heat": 2.5}, {"branch": 3, "at": "q = (1/9, 0, 0)", "equivalent_wavevectors": 2, "frequency_cm-1": 50, "speed_km_per_s": 6.1, "lifetime_ps": 11, "percent_of_heat": 2.5}, {"branch": 2, "at": "q = (1/9, 0, −1/9)", "equivalent_wavevectors": 2, "frequency_cm-1": 37, "speed_km_per_s": 4.0, "lifetime_ps": 25, "percent_of_heat": 2.4}, {"branch": 3, "at": "q = (0, 0, 1/9)", "equivalent_wavevectors": 2, "frequency_cm-1": 50, "speed_km_per_s": 6.1, "lifetime_ps": 10, "percent_of_heat": 2.3}, {"branch": 1, "at": "q = (1/9, 0, −1/9)", "equivalent_wavevectors": 2, "frequency_cm-1": 35, "speed_km_per_s": 3.8, "lifetime_ps": 26, "percent_of_heat": 2.2}], "heat_capacity_weighted_anharmonic_linewidth_percent_of_frequency": 5.6, "that_linewidth_without_four_phonon_scattering_percent": 2.5, "cubic_forces_at_classical_thermal_displacements_percent_of_harmonic": 20, "four_phonon_percent_of_heat_carrying_phonons_scattering": 12, "tunnelling_percent_of_conductivity": 16}, "structure": {"cell": {"a": 5.029, "b": 8.676, "c": 4.997, "beta": 110.03}, "sites": [["Li", "2a", 0, 0, 0], ["Li", "4g", 0, 0.3233, 0], ["Li", "4h", 0, 0.1663, 0.5], ["Re", "2d", 0, 0.5, 0.5], ["O", "4i", 0.2717, 0, 0.7266], ["O", "8j", 0.2304, 0.3468, 0.734]], "relaxed_in": "r²SCAN", "starting_structure": "a measured one from the Crystallography Open Database"}, "ground_state": {"method": "r²SCAN", "program": "dft", "energy_above_hull_meV_per_atom": 0, "magnetic_order": "none"}, "notes_on_the_results": {"notes": ["The direction of the lowest principal value lies 12° from c.", "The conductivity would be 17% higher without four-phonon scattering, and unchanged in the relaxation-time approximation.", "Our own correction for the longest sound waves, which phono3py's mesh samples poorly, gives 12% of the conductivity.", "The grains' walls are taken to scatter every phonon. The conductivity in grains includes 0.57 W/(m K) of tunnelling, which was calculated again with the walls' scattering added to the modes' widths. The values by axis within one grain include tunnelling.", "Tunnelling isn't calculated again for the mean values without four-phonon scattering and with one isotope of each element, but is held at 0.57 W/(m K).", "By the fitted force constants, the lowest optical mode at Γ is 152 cm⁻¹, with 91% of its kinetic energy on Li (78% on Li1); and the lowest mode of the waves that double the cell, at q = (0, 0, 1/2), is 81 cm⁻¹, moving the atoms mostly along b, with 71% of its kinetic energy on Re and 23% on O (15% on O2). A mode can be low because its atoms are heavy, so these shares needn't show which atom is held most loosely.", "At 300 K its phonons are strongly damped. Heat then also shifts their frequencies, which is left out, and can change the value by a third or more.", "A separate calculation of its harmonic spectrum, by frozen waves, found no imaginary mode at its own wavevectors."]}, "run_times": {"this_property": ["Drawing of randomly displaced supercells: 2 s on 4 vCPUs (AMD EPYC).", "r²SCAN single point, 34 runs (60 atoms): from 5 s (9 k-points) to 9 s (12 k-points) on 16 vCPUs (AMD EPYC), summing to 4.2 min.", "r²SCAN single point, 88 runs: from 7 s (36 atoms, 9 k-points) to 24 s (48 atoms, 12 k-points) on 4 vCPUs, summing to 21 min.", "r²SCAN DFPT permittivity and Born charges with their ground state (12 atoms, 135 k-points, further k-points of its own for the field's response): 10 s on 16 vCPUs (AMD EPYC).", "phono3py and FourPhonon, phonon Boltzmann transport with three-phonon scattering and randomly sampled four-phonon processes, after a fit of force constants to given forces (12 atoms, 810 three-phonon q-points): 6.9 min on 16 vCPUs (AMD EPYC).", "Together these used 4.4 vCPU-hours."]}}